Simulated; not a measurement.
{"formula": "AgScSnTe3", "space_group": "P2_1/m", "property": "relaxed structure and formation energy", "method": {"name": "r²SCAN+rVV10", "program": "dft", "known_error": "On compounds with a large volume per atom in our tests, it missed measured formation enthalpies by 0.06 eV per atom and volumes by 1.7% on average. Its competing phases and elements may have used one too. Put on one zero, their energies agreed within 0.13 meV per atom in nine of ten, but about one magnetic run in fifty ended in another state."}, "notes": ["The values with spin–orbit coupling rest on a further run, with no atom moved. All the others leave it out.", "The hull is built from a list of measured and predicted phases of these elements, in the same method. Most of those were relaxed by a learned potential and then loosely by DFT, which in a few left the potential's cell as it was.", "In our tests the cohesive energies of 22 transition metals missed by 0.4 eV per atom on average, and a compound carries its elements' errors in proportion.", "A label such as Te1 counts that element's sites, in the structure's order.", "The formation energy is relative to fcc Ag, hcp Sc (ferromagnetic in r²SCAN+rVV10, unlike the real metal; the moments lower that metal by about 40 meV per Sc atom), grey Sn and trigonal Te.", "Our list of phases has no other structure of this formula, so none was compared.", "r²SCAN+rVV10 puts Cu's and Ag's filled d levels too high, so such a compound's gap is typically 0.6 to 1.1 eV too narrow, and can close.", "With spin–orbit coupling a gap in r²SCAN+rVV10 is usually too narrow, so it needn't be nearer the real one than the gap without."], "caution": "Some of these results are doubtful; see the notes after them.", "values": {"formation_energy_eV_per_atom": -0.667, "energy_above_hull_meV_per_atom": 51, "cohesive_energy_eV_per_atom": 3.73, "band_gap_eV": 0.69, "gap_is_direct": false, "least_direct_gap_eV": 0.95, "density_g_per_cm3": 6.48, "volume_Å3_per_atom": 27.94, "magnetic_order": "none", "formation_energy_with_spin_orbit_eV_per_atom": -0.657, "band_gap_with_spin_orbit_eV": 0.56, "least_direct_gap_with_spin_orbit_eV": 0.85, "dimensions_of_bonding": 3, "is_polar": false, "nearest_neighbours_Å": {"Ag–Te": 2.76, "Sc–Te": 2.94, "Sn–Te": 3.21}, "neighbours": {"Ag": "4 Te (1 at 2.76, 2 at 2.86 and 1 at 2.97 Å), 2 Ag at 2.82 Å, 2 Sc at 3.40 Å and 1 Sn at 3.62 Å", "Sc": "6 Te (1 at 2.94, 4 at 2.95 and 1 at 2.97 Å) and 2 Ag at 3.40 Å [ScTe₆ octahedron, angles 83 to 104°]", "Sn": "7 Te at 3.21 to 3.61 Å and 1 Ag at 3.62 Å", "Te1": "1 Ag at 2.76 Å, 2 Sc at 2.95 Å and 3 Sn (2 at 3.28 and 1 at 3.61 Å)", "Te2": "3 Sc (2 at 2.95 and 1 at 2.97 Å) and 2 Sn at 3.21 Å", "Te3": "3 Ag (2 at 2.86 and 1 at 2.97 Å), 1 Sc at 2.94 Å and 2 Sn at 3.25 Å"}, "lowest_mixture_of_other_formulas": [{"formula": "Sc2Te3", "space_group": "Fddd", "share_of_atoms": 0.417, "formation_energy_eV_per_atom": -1.442, "structure_is_from": "the Materials Project"}, {"formula": "AgSnTe2", "space_group": "R-3m", "share_of_atoms": 0.333, "formation_energy_eV_per_atom": -0.208, "structure_is_by_analogy": true}, {"formula": "SnTe", "space_group": "Fm-3m", "share_of_atoms": 0.167, "formation_energy_eV_per_atom": -0.283, "structure_is_from": "the Materials Project"}, {"formula": "Ag", "share_of_atoms": 0.083}], "energy_above_that_mixture_meV_per_atom": 51}, "structure": {"cell": {"a": 8.462, "b": 4.213, "c": 9.725, "beta": 104.8}, "sites": [["Ag", "2e", 0.0829, 0.25, 0.0854], ["Sc", "2e", 0.6811, 0.25, 0.6724], ["Sn", "2e", 0.2055, 0.25, 0.7554], ["Te", "2e", 0.0932, 0.25, 0.3714], ["Te", "2e", 0.5694, 0.25, 0.3566], ["Te", "2e", 0.7211, 0.25, 0.9815]], "relaxed_in": "r²SCAN+rVV10", "before_relaxation": {"source": "a calculated one from the Alexandria database", "space_group": "P2_1/m", "cell": {"a": 8.547, "b": 4.251, "c": 9.772, "beta": 104.85}, "sites": [["Ag", "2e", 0.0855, 0.25, 0.0878], ["Sc", "2e", 0.6818, 0.25, 0.6751], ["Sn", "2e", 0.2027, 0.25, 0.7498], ["Te", "2e", 0.096, 0.25, 0.3752], ["Te", "2e", 0.5683, 0.25, 0.3582], ["Te", "2e", 0.723, 0.25, 0.9833]]}}, "notes_on_the_results": {"notes": ["DFT reaches this structure both by itself and after a learned potential has taken the relaxation's first steps. No distortion of lower symmetry was looked for, except any that an order of spins or orbitals brings, so the crystal may be unstable against one.", "With a gap as narrow as this crystal's, r²SCAN+rVV10 can put the wrong valley lowest, as it does in Ge.", "Through its 4 Te, Ag shares edges with 2 Ag, 2 Sc and 3 Sn, and corners with 2 Ag (Ag–Te–Ag 95°), 1 Sc and 3 Sn. Through its 6 Te, Sc shares edges with 2 Ag, 4 Sc and 4 Sn, and corners with 1 Ag and 6 Sn. Through its 7 Te, Sn shares faces with 2 Sn, edges with 3 Ag, 4 Sc and 2 Sn, and corners with 3 Ag and 6 Sc.", "No moments survive from a start with parallel spins.", "The band gap is indirect, from a point near k = (0.25, 0.01, −0.56) to a point near k = (0, 0.47, 0). The least direct gap lies at a point near k = (0.12, 0, 0.46). Here k is in the reciprocal axes of the conventional cell."]}, "run_times": {"relaxation_and_ground_state": ["The learned potential PET-MAD, first guess at the structure, which DFT may not use (12 atoms): 13 s on 4 vCPUs (AMD EPYC).", "r²SCAN+rVV10 single point, 3 runs (12 atoms): from 14 s (36 k-points) to 28 s (30 k-points, spin-polarised) on 4 vCPUs (AMD EPYC), summing to 70 s.", "r²SCAN+rVV10 single point, 2 runs (12 atoms, 144 k-points): 9 to 16 s each on 16 vCPUs (AMD EPYC).", "r²SCAN+rVV10 relaxation, 3 runs (12 atoms): from 10 s (30 k-points, 5 steps) to 25 s (60 k-points, 11 steps) on 16 vCPUs (AMD EPYC), summing to 50 s.", "r²SCAN+rVV10 single point with band energies, 3 runs (12 atoms, 72 k-points): from 9 s (bands at 39 k-points) to 20 s (bands at 137 k-points) on 16 vCPUs (AMD EPYC), summing to 40 s.", "r²SCAN+rVV10+SOC single point with band energies, 2 runs (12 atoms, 36 k-points): 17 s (with a search for the band edges over many further k-points) and 23 s (bands at 15 k-points) on 16 vCPUs (AMD EPYC).", "Together these used 47 vCPU-minutes."]}}